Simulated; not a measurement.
{"formula": "TlInSe2", "space_group": "I4/mcm", "property": "the gap and the moments in a hybrid functional", "method": {"name": "a hybrid functional, starting from the crystal as relaxed in r²SCAN+rVV10", "program": "dft", "settings": {"hybrid": "r2SCAN0"}, "run_in": "r²SCAN0", "as_run": ["The DFT code calculated the crystal as relaxed in r²SCAN+rVV10, with no atom moved, in r²SCAN0, which has 25% exact exchange at every range, with the rest of exchange and correlation from r²SCAN."], "in_general": "Bands and any moments are made self-consistent in the hybrid from the ground state's magnetic order, with atoms held and without spin–orbit coupling. The less a crystal screens, the more exact exchange it needs. In our tests against 125 nonmagnetic solids' measured gaps, HSE06 was mostly nearer where PBE0 gave under 5 eV, which averaged 0.5 too wide. PBE0 was nearer above. Beyond 6.5 eV both fell short. The DFT code gives the levels and the moments, and our own scripts find the band edges among them.", "caveats": ["Spin–orbit coupling, which is left out, may narrow this gap. In our tests on 202 insulators with thallium, pooled over methods from PBE and r²SCAN to hybrids and G₀W₀, it took 0.15 eV off the gap in the median, and up to 1.0."]}, "notes": ["The DFT code calculated the crystal as relaxed in r²SCAN+rVV10, with no atom moved, in r²SCAN0, which has 25% exact exchange at every range, with the rest of exchange and correlation from r²SCAN."], "structure": {"cell": {"a": 8.06, "c": 6.859}, "sites": [["Tl", "4a", 0, 0, 0.25], ["In", "4b", 0, 0.5, 0.25], ["Se", "8h", 0.1736, 0.6736, 0]], "relaxed_in": "r²SCAN+rVV10", "starting_structure": "a measured one from the Crystallography Open Database"}, "values": {"band_gap_by_r²SCAN0_in_eV": 1.99}, "notes_on_the_results": {"notes": ["Band gap (r²SCAN0): 1.99 eV, direct, at the zone-boundary point k = (1, 0, 0). Spin–orbit coupling, which is left out, may narrow this gap. In our tests on 202 insulators with thallium, pooled over methods from PBE and r²SCAN to hybrids and G₀W₀, it took 0.15 eV off the gap in the median, and up to 1.0. r²SCAN+rVV10's own gap is 0.92 eV, and direct. Here k is in the reciprocal axes of the conventional cell."]}, "run_times": {"this_calculation": ["r²SCAN0 single point (8 atoms, 4×4×4 k-mesh): 19 s on 16 vCPUs (AMD EPYC).", "r²SCAN0 single point with band energies (8 atoms, 4×4×4 k-mesh, bands at 2 k-points): 43 s on 16 vCPUs (Intel Xeon).", "Together these used 17 vCPU-minutes."]}}